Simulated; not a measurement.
{"formula": "Ba3Sb2O8", "space_group": "R-3m", "property": "Bader charges", "method": {"name": "r²SCAN, with Bader's analysis of the density", "program": "our DFT code", "known_error": "In our tests on over 100 crystals, our DFT code's and VASP's mean charges of an element differed by 0.01 e in the median, and by about 0.3 e at most, in perchlorates, where our DFT code's match a calculation with all the electrons."}, "notes": ["A Bader charge is not an oxidation state: in a salt it's usually smaller, and in an alloy it also counts how the atoms share the space.", "Our own script averages the atoms' charges, and gives any maximum of the density on a bond between two like atoms of a non-metal or metalloid to those atoms.", "The values leave out spin–orbit coupling.", "The remaining notes are on the crystal's structure and ground state.", "The gap in r²SCAN is typically 20 to 30% too narrow, by our tests."], "values": {"mean_charges_e": {"Ba": 1.65, "Sb": 2.78, "O": -1.31}, "mean_basin_volumes_Å3": {"Ba": 23.8, "Sb": 12.5, "O": 16.5}}, "structure": {"cell": {"a": 6.07, "c": 21.451}, "sites": [["Ba", "3a", 0, 0, 0], ["Ba", "6c", 0, 0, 0.2004], ["Sb", "6c", 0, 0, 0.4059], ["O", "6c", 0, 0, 0.3186], ["O", "18h", 0.1646, 0.8354, 0.1017]], "relaxed_in": "r²SCAN", "starting_structure": "a calculated one, made by putting other elements into a structure from the Materials Project or the Crystallography Open Database and relaxing it with the learned potential PET-OMat"}, "ground_state": {"method": "r²SCAN", "program": "our DFT code", "energy_above_hull_meV_per_atom": 60, "magnetic_order": "none"}, "run_times": {"this_property": ["Our DFT code, r²SCAN single point with Bader charges (13 atoms, 196 k-points): 12 s on 4 vCPUs (AMD EPYC)."]}}